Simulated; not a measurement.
{"formula": "Au5InSb", "space_group": "P4/mmm", "property": "plasma frequency and Fermi velocity", "method": {"name": "r²SCAN", "program": "The DFT code and BoltzTraP2 26.3.1", "known_error": "In our tests on 28 metals, its plasma frequencies missed the measured ones by 13% in the median and were mostly too high, most of all in the magnets Fe and FeSn, at 1.7 and 2.6 times the measured."}, "notes": ["BoltzTraP2 interpolated the bands from 2312 irreducible k-points. The sums over the Fermi surface are at 300 K, without spin–orbit coupling. The plasma frequency is Drude's, unscreened. All electrons are taken to have one mean free path λ, which isn't calculated. Correlations that make electrons heavier are left out."], "values": {"plasma_frequency_eV": 6.57, "rms_fermi_velocity_1e5_m_per_s": 10.3, "resistivity_times_mean_free_path_1e-16_ohm_m2": 12.3, "lowest_plasma_frequency_eV": 6.44, "highest_plasma_frequency_eV": 6.63, "resistivity_times_mean_free_path_along_best_axis_1e-16_ohm_m2": 11.9, "resistivity_times_mean_free_path_along_worst_axis_1e-16_ohm_m2": 13.0}, "structure": {"cell": {"a": 4.138, "c": 8.304}, "sites": [["Au", "1a", 0, 0, 0], ["Au", "4i", 0, 0.5, 0.2573], ["In", "1c", 0.5, 0.5, 0], ["Sb", "1b", 0, 0, 0.5]], "relaxed_in": "r²SCAN", "starting_structure": "a calculated one from the Alexandria database"}, "ground_state": {"method": "r²SCAN", "program": "dft", "energy_above_hull_meV_per_atom": 70, "magnetic_order": "none"}, "notes_on_the_results": {"notes": ["The plasma frequency is 6.63 eV in the ab plane and 6.44 along c, with a root mean square of 6.57. On their own k-mesh, these sums have 0.31 states per eV and atom at the Fermi level.", "The resistivity times λ is 11.9 × 10⁻¹⁶ Ω m² in the ab plane and 13.0 along c, with a harmonic mean of 12.3."]}, "run_times": {"this_property": ["r²SCAN single point with band energies, 2 runs (7 atoms, 294 k-points): 12 s (bands at 65 k-points) and 14 s (bands at 147 k-points) on 4 vCPUs (AMD EPYC).", "r²SCAN single point with band energies, 8 runs (7 atoms, 294 k-points): from 7 s (bands at 354 k-points) to 18 s (bands at 1,156 k-points) on 16 vCPUs (AMD EPYC), summing to 1.9 min.", "BoltzTraP2, band interpolation and Boltzmann transport, 5 runs (7 atoms, 5 bands): from 14 s (65 irreducible k-points) to 58 s (2,312 irreducible k-points) on 4 vCPUs (AMD EPYC), summing to 2.0 min.", "Together these used 41 vCPU-minutes."]}}